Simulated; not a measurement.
{"formula": "Cd2Si(P2O7)2", "space_group": "C2/c", "property": "spin–orbit splittings at the band edges", "method": {"name": "r²SCAN with spin–orbit coupling", "program": "dft", "known_error": "In our tests on 11 semiconductors with no atom heavier than tellurium, r²SCAN's split-off energies were typically 5% under the measured ones (in Carrier and Wei, arXiv:cond-mat/0403409), while its gaps are usually too narrow, and its spin splittings have had only one test against measurement (Sakano et al., arXiv:1205.3005)."}, "notes": ["The bands, and so the gap, were made self-consistent with spin–orbit coupling, with no atom moved.", "The crystal has an inversion, which with time reversal keeps every level twofold, so no band's spins are split.", "Coordinates of k are in the reciprocal axes of the conventional cell.", "The remaining notes are on the crystal's structure and ground state.", "The gap in r²SCAN is typically 20 to 30% too narrow, by our tests."], "caution": "The crystal's structure or ground state is in some doubt; see the notes after the results.", "structure": {"cell": {"a": 17.321, "b": 5.171, "c": 12.545, "beta": 103.38}, "sites": [["Cd", "8f", 0.2446, 0.1561, 0.1317], ["Si", "4e", 0, 0.8588, 0.25], ["P", "8f", 0.118, 0.3543, 0.6295], ["P", "8f", 0.1314, 0.1746, 0.4139], ["O", "8f", 0.0415, 0.3237, 0.6751], ["O", "8f", 0.0636, 0.04, 0.3285], ["O", "8f", 0.089, 0.2114, 0.5139], ["O", "8f", 0.1323, 0.3663, 0.1146], ["O", "8f", 0.1476, 0.431, 0.3704], ["O", "8f", 0.1863, 0.1993, 0.6974], ["O", "8f", 0.2, 0.0086, 0.9508]], "relaxed_in": "r²SCAN", "starting_structure": "a calculated one from the Materials Project"}, "values": {"r²SCAN_gap_without_the_coupling_eV": 4.98, "r²SCAN_gap_with_the_coupling_eV": 4.98, "valence_top_at": "near k = (0.29, 0.46, −0.13)", "conduction_bottom_at": "Γ", "valence_spin_splitting_meV": 0, "valence_spin_splitting_coefficient_α_eV_Å": 0, "conduction_spin_splitting_meV": 0, "conduction_spin_splitting_coefficient_α_eV_Å": 0}, "ground_state": {"method": "r²SCAN", "program": "dft", "energy_above_hull_meV_per_atom": 4, "magnetic_order": "none"}, "notes_on_the_results": {"notes": ["Without the coupling, neither edge is a threefold level that lies clear of the other bands, so no split-off energy is given.", "The remaining notes are on the crystal's structure and ground state.", "Learned potentials relaxed some other structures of this formula and put them higher, and DFT didn't calculate them, so one may still be lower."]}, "run_times": {"this_property": ["r²SCAN+SOC single point with band energies (42 atoms, 25 k-points, with a search for the band edges over many further k-points): 40 s on 16 vCPUs (AMD EPYC)."]}}